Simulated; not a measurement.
{"formula": "CdC10N2H8I2", "space_group": "Cmmm", "property": "band gap under pressure", "method": {"name": "r²SCAN+rVV10, from cells of slightly less and more volume with the shape and atoms relaxed, at 0 K", "program": "dft", "known_error": "In our tests of r²SCAN on nine mostly stiff crystals without moments, the gap's dE/d ln V was on average 1.0 eV from the measured one and its dE/dP 7 meV per GPa, though a soft crystal's error per GPa can be many times that."}, "notes": ["Its molecules, chains or layers are only weakly bound to one another, so the modulus, and any slope per GPa, is rough.", "The slopes leave out spin–orbit coupling, which can change them.", "The remaining notes are on the crystal's structure and ground state.", "The gap in r²SCAN+rVV10 is typically 20 to 30% too narrow, by our tests.", "With spin–orbit coupling a gap in r²SCAN+rVV10 is usually too narrow, so it needn't be nearer the real one than the gap without."], "caution": "Some of these results are doubtful; see the notes after them.", "structure": {"cell": {"a": 11.78, "b": 13.044, "c": 4.134}, "sites": [["N", "4g", 0.1993, 0, 0], ["H", "8p", 0.0841, 0.3344, 0], ["H", "8p", 0.2077, 0.1576, 0], ["Cd", "2a", 0, 0, 0], ["C", "4g", 0.4373, 0, 0], ["C", "8p", 0.1249, 0.4087, 0], ["C", "8p", 0.2422, 0.4122, 0], ["I", "4j", 0, 0.1659, 0.5]], "relaxed_in": "r²SCAN+rVV10", "starting_structure": "a measured one from the Crystallography Open Database"}, "values": {"gap_slope_with_pressure_meV_per_GPa": -153, "gap_slope_with_log_volume_eV": 2.25, "least_direct_gap_slope_with_log_volume_eV": 0.27, "hydrostatic_bulk_modulus_GPa": 14.7}, "ground_state": {"method": "r²SCAN+rVV10", "program": "dft", "energy_above_hull_meV_per_atom": 194, "band_gap_eV": 1.88, "band_gap_with_spin_orbit_eV": 1.78, "magnetic_order": "none"}, "notes_on_the_results": {"notes": ["With 2% less and more volume (steps of 0.02 in ln V), and the shape and atoms relaxed, the pressure changes by +0.32 and −0.27 GPa, which is a bulk modulus of 14.7 GPa. Each 1% of volume changes a by 0.07%, b by 0.47% and c by 0.45%.", "The r²SCAN+rVV10 gap changes by −46 meV when squeezed and by +44 meV when stretched, so dE/d ln V is 2.25 eV and dE/dP is −152.8 meV per GPa.", "The least direct gap changes by −7 meV when squeezed and by +4 meV when stretched, so its dE/d ln V is 0.27 eV and its dE/dP is −18.4 meV per GPa.", "In this method a strain lowers the structure's energy, so it is mechanically unstable, and these results are for it with its symmetry kept.", "A slope of under 1 eV in the volume is within the method's error, so even its sign is unsure."]}, "run_times": {"this_property": ["r²SCAN+rVV10 relaxation in a fixed cell, 6 runs (23 atoms, 150 k-points): from 13 s (1 step) to 29 s (6 steps) on 16 vCPUs (AMD EPYC), summing to 2.1 min.", "r²SCAN+rVV10 single point with band energies, 3 runs (23 atoms, 40 k-points, bands at 21 k-points): 8 to 11 s each on 16 vCPUs (AMD EPYC), summing to 27 s.", "Together these used 41 vCPU-minutes."]}}